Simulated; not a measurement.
{"formula": "ScAlCl6", "space_group": "C2", "property": "refractive index and optical absorption", "method": {"name": "r²SCAN+rVV10 by independent particles, moved to HSE06's gap, without excitons, local fields, phonons or spin–orbit coupling", "program": "dft", "known_error": "In our tests on 54 crystals with direct gaps over 1.2 eV, it missed the refractive index measured below the gap by 3% on average, while Abbe numbers were about a quarter too high, and absorption near the edge was often only half the measured."}, "notes": ["Local fields would lower the index and the absorption most for light polarised perpendicular to its layers. In our tests on four layered semiconductors, that index less the one within the layers was 0.2 to 0.6 too high, so a large birefringence may be half the real one, and a small one many times too small or of the wrong sign.", "The onsets rest on HSE06's gap, which is too narrow in such halides, and leave out excitons, which lower a real edge and so take back part of that error. In our tests on five, that gap lay from 1.5 eV under the measured edge of absorption to 0.3 above it.", "Coordinates of k are in the reciprocal axes of the conventional cell.", "The remaining notes are on the crystal's structure and ground state.", "The gap of a halide in r²SCAN+rVV10 is typically 25 to 35% too narrow, by our tests."], "structure": {"cell": {"a": 6.158, "b": 10.659, "c": 6.173, "beta": 109.11}, "sites": [["Sc", "2a", 0, 0, 0], ["Al", "2a", 0, 0.3327, 0], ["Cl", "4c", 0.2193, 0.1758, 0.2354], ["Cl", "4c", 0.2323, 0.3389, 0.7695], ["Cl", "4c", 0.2396, 0.4837, 0.2331]], "relaxed_in": "r²SCAN+rVV10", "starting_structure": "a calculated one from the Open Quantum Materials Database"}, "values": {"refractive_index_at_long_wavelengths": 1.81, "electronic_permittivity": 3.26, "refractive_index_at_589_nm": 1.84, "refractive_index_at_589_nm_by_polarisation": {"perpendicular to the ab plane": 1.8, "along a": 1.85, "along b": 1.86}, "birefringence_at_long_wavelengths": 0.047, "birefringence_at_589_nm": 0.053, "abbe_number": 36, "onset_of_direct_absorption_at_1_per_μm_eV": 5.35, "onset_above_band_gap_eV": 0.14, "onset_of_direct_absorption_at_10_per_μm_eV": 5.47, "direct_absorption_at_589_nm_per_μm": 0, "efficiency_of_an_ideal_solar_cell_0.5_μm_thick_by_direct_absorption_percent": 0.0}, "ground_state": {"method": "r²SCAN+rVV10", "program": "dft", "energy_above_hull_meV_per_atom": 12, "magnetic_order": "none"}, "notes_on_the_results": {"notes": ["Every transition is moved up by 1.11 eV, which makes the least direct gap 5.34 eV, as in HSE06. The band gap in HSE06 is 5.21 eV, and without phonons nothing is absorbed between the two.", "The transition across r²SCAN+rVV10's least direct gap, at the zone-boundary point k = (0, 1, 0), is weak: its Kane energy 2|p|²/m is 0.32 eV, as a mean over polarisations. No transition at that point up to 3.0 eV higher has a mean Kane energy of 1 eV.", "The polarisations' onsets lie close together: their spread, from where one reaches 1 per μm to where all do, is 0.04 eV.", "Up to 12 eV, the mean ε₂, smoothed by 0.1 eV, has peaks of 2.9 at 5.9 eV, 3.6 at 7.3 eV, 3.3 at 8.6 eV and 5.9 at 11.2 eV."]}, "run_times": {"this_property": ["HSE06 single point with band energies (8 atoms, 3×3×3 k-mesh, bands at 8 k-points): 18 s on 16 vCPUs (Intel Xeon).", "r²SCAN+rVV10 single point with independent-particle optics (8 atoms, 100 k-points, 69 bands, k·p interpolation between the k-points): 60 s on 4 vCPUs (Intel Xeon).", "r²SCAN+rVV10 single point with independent-particle optics (8 atoms, 100 k-points, 1 k-point for the optics, 24 empty bands): 36 s on 4 vCPUs (Intel Xeon).", "Together these used 11 vCPU-minutes."]}}